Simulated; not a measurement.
{"formula": "FeCoAl12", "space_group": "Amm2", "property": "vacancy", "of": {"defect": "Co vacancy", "charge": 0}, "method": {"name": "r²SCAN supercell, relaxed in a fixed cell", "program": "dft", "known_error": "In 25 pure metals the vacancy's energy was 0.3 eV from the measured one on average and up to 1.1 eV off; no alloy or metallic compound was checked, and of magnetic compounds only two oxides, whose O vacancies were 0.3 and 0.9 eV too high."}, "notes": ["It is in a supercell of 56 atoms that repeats every 9.8 Å.", "In the compound the chemical potential of Co is at most its element's, and wherever it is lower, the vacancy costs less by as much.", "The remaining notes are on the crystal's structure and ground state.", "r²SCAN puts the magnetic metals Cr, Fe and Co too low in energy beside many of their compounds, so one that has been made can seem unstable, most of all where that element is among its competing phases."], "structure": {"cell": {"a": 8.677, "b": 7.371, "c": 6.412}, "sites": [["Fe", "2a", 0, 0, 0], ["Co", "2b", 0.5, 0, 0.0762], ["Al", "4c", 0.1515, 0, 0.6866], ["Al", "4c", 0.3481, 0, 0.392], ["Al", "4d", 0, 0.1808, 0.3318], ["Al", "4e", 0.5, 0.1816, 0.745], ["Al", "8f", 0.2499, 0.1779, 0.0378]], "relaxed_in": "r²SCAN", "starting_structure": "a guess, made by putting other elements into another crystal's structure, and relaxing or resizing it with learned potentials"}, "values": {"formation_energy_with_its_atom_put_in_its_element_eV": 2.48, "the_same_with_no_atom_moved_eV": 2.63, "element_as": "ferromagnetic fcc Co (space group Fm-3m, lower in r²SCAN than its usual form)", "change_of_net_moment_muB": 0.0}, "ground_state": {"method": "r²SCAN", "program": "dft", "energy_above_hull_meV_per_atom": 31, "magnetic_order": "none"}, "notes_on_the_results": {"notes": ["Relaxing moves the nearest atoms: 10 Al by 0.01 Å inwards on average.", "A learned potential (PET-OMat) gave DFT its first guess, and found no other low minimum by pushing the atoms around this vacancy."]}, "run_times": {"this_property": ["The learned potential PET-OMat, relaxations of a supercell with a vacancy (55 atoms, 1 defect position): 34 s on 16 vCPUs (Intel Xeon).", "r²SCAN relaxation in a fixed cell, 2 runs (3×3×3 k-mesh, 5 steps): 25 s (56 atoms) and 33 s (55 atoms) on 16 vCPUs (Intel Xeon).", "r²SCAN single point, 5 runs: from 15 s (55 atoms, 3×3×3 k-mesh) to 85 s (55 atoms, 192 k-points) on 16 vCPUs (Intel Xeon), summing to 4.1 min.", "r²SCAN single point (14 atoms, 108 k-points): 11 s on 4 vCPUs (Intel Xeon).", "Together these used 91 vCPU-minutes.", "Its runs, timed or not, include those on the perfect crystal, but not any shared ones behind its element's energy."]}}